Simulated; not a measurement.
{"formula": "Ba2Ni2Rh", "space_group": "R-3m", "property": "plasma frequency and Fermi velocity", "method": {"name": "r²SCAN+rVV10", "program": "The DFT code and BoltzTraP2 26.3.1", "known_error": "In our tests on 28 metals, its plasma frequencies missed the measured ones by 13% in the median and were mostly too high, most of all in the magnets Fe and FeSn, at 1.7 and 2.6 times the measured."}, "notes": ["BoltzTraP2 interpolated the bands from 169 irreducible k-points. The sums over the Fermi surface are at 300 K, without spin–orbit coupling. The plasma frequency is Drude's, unscreened. All electrons are taken to have one mean free path λ, which isn't calculated. Correlations that make electrons heavier are left out.", "These are the figures of the magnetic order that is given, and can change much with that order."], "caution": "The crystal's structure or ground state is in some doubt; see the notes after the results.", "values": {"plasma_frequency_eV": 2.7, "rms_fermi_velocity_1e5_m_per_s": 4.07, "resistivity_times_mean_free_path_1e-16_ohm_m2": 30.0, "lowest_plasma_frequency_eV": 1.76, "highest_plasma_frequency_eV": 3.06, "resistivity_times_mean_free_path_along_best_axis_1e-16_ohm_m2": 23.8, "resistivity_times_mean_free_path_along_worst_axis_1e-16_ohm_m2": 62.4, "spin_polarisation_of_current_percent": -9}, "structure": {"cell": {"a": 4.243, "c": 27.148}, "sites": [["Ba", "6c", 0, 0, 0.4233], ["Ni", "6c", 0, 0, 0.3218], ["Rh", "3a", 0, 0, 0]], "relaxed_in": "r²SCAN+rVV10", "starting_structure": "a calculated one from the Alexandria database"}, "ground_state": {"method": "r²SCAN+rVV10", "program": "dft", "energy_above_hull_meV_per_atom": 18, "magnetic_order": "ferromagnetic", "kind_of_order_is_decided_in_this_method": false}, "notes_on_the_results": {"notes": ["The plasma frequency is 3.06 eV in the ab plane and 1.76 along c, with a root mean square of 2.70.", "The resistivity times λ is 23.8 × 10⁻¹⁶ Ω m² in the ab plane and 62.4 along c, with a harmonic mean of 30.0.", "The mean plasma frequency is 1.82 eV for the majority spin and 1.99 eV for the minority spin, which add in squares. In these sums the two spins have 0.21 and 0.27 states per eV and atom, with root-mean-square velocities of 4.19 and 3.99 × 10⁵ m/s. With one relaxation time, the current's spin polarisation is 9%, in favour of the minority spin.", "The remaining notes are on the crystal's structure and ground state.", "The magnetic order is undecided, since no order with opposed spins was tried. DFT often gives a metal weak moments that the real one lacks, so this one's may not be real."]}, "run_times": {"this_property": ["r²SCAN+rVV10 single point with band energies, 3 runs (5 atoms, 722 k-points, spin-polarised): from 14 s (bands at 66 k-points) to 24 s (bands at 320 k-points) on 16 vCPUs (AMD EPYC), summing to 53 s.", "BoltzTraP2, band interpolation and Boltzmann transport, 2 runs (5 atoms, 9 bands): 5 s (66 irreducible k-points) and 5 s (169 irreducible k-points) on 4 vCPUs (AMD EPYC).", "Together these used 15 vCPU-minutes."]}}